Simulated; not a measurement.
{"formula": "SrTiO3", "space_group": "Imma", "property": "point defect", "of": {"defect": "interstitial Sr"}, "method": {"name": "r²SCAN supercell at one k-point, searched from several starting structures in PBEsol, corrected for its size, and set against HSE06's band edges", "program": "VASP 6.6.1, with our DFT code for the band edges and the permittivity, and pydefect 0.10.1 for the correction"}, "notes": ["O₂ is taken as no richer than at 1000 K and 1 bar, and all else is at 0 K.", "Only its likeliest places were calculated, so a lower one may have been missed. Only the nearest neighbours are listed, so longer bonds may be left out. In such a compound of Ti, HSE06's gap may be too wide as well as too narrow, and the levels' depths err with it. The edges' error also passes into the formation energies of charged states, and of those with a shallow or localised carrier.", "The remaining notes are on the crystal's structure and ground state.", "The gap in r²SCAN is typically 20 to 30% too narrow, by our tests."], "caution": "Some of these results are doubtful; see the notes after them.", "structure": {"cell": {"a": 5.522, "b": 7.805, "c": 5.53}, "sites": [["Sr", "4e", 0, 0.25, 0.5003], ["Ti", "4a", 0, 0, 0], ["O", "4e", 0, 0.25, 0.0228], ["O", "8g", 0.25, 0.5115, 0.25]], "relaxed_in": "r²SCAN", "starting_structure": "a calculated one from the Open Quantum Materials Database"}, "values": {"host_band_gap_eV": 3.38, "stable_charges": null, "transition_levels": [{"charges": "+2/+1", "above_valence_band_eV": 3.38, "below_conduction_band_eV": 0.0, "kind": "shallow donor"}, {"charges": "+1/0", "above_valence_band_eV": 3.38, "below_conduction_band_eV": 0.0, "kind": "shallow donor"}], "formation_energy_with_fermi_level_at_valence_band_top_eV": {"+2": 0.07, "+1": 3.45, "0": 6.83}, "formation_energy_with_fermi_level_in_mid_gap_eV": 3.45, "growth_for_these_energies": {"favours_the_defect": "most", "chemical_potentials_from_elements_at_0_K_eV": {"Sr": -0.82}, "in_equilibrium_with": ["solid Sr₄Ti₃O₁₀ from the Materials Project", "solid Ti₂O from the Materials Project"]}, "opposite_growth": {"chemical_potentials_from_elements_at_0_K_eV": {"Sr": -6.19}, "in_equilibrium_with": ["O₂ gas at 1000 K and 1 bar", "solid TiO₂ from the Materials Project"], "adds_to_formation_energy_eV": 5.37}}, "ground_state": {"method": "r²SCAN", "program": "our DFT code", "energy_above_hull_meV_per_atom": 0, "magnetic_order": "none"}, "notes_on_the_results": {"notes": ["By its imaginary polar vibration the perfect crystal would distort at 0 K, and these numbers are for the undistorted form.", "Charges from +2 to 0 were calculated, in a supercell of 60 atoms whose images lie 9.6 Å apart. There, at one mean-value k-point, away from Γ, VASP relaxed six defect structures with PBEsol, and then, with r²SCAN, the best at each charge that the defect held. A relaxation stops, often at its first step in the second functional, once it is predicted to gain under 4 meV more in the first or 8 meV in the second, and that gain is counted. One that runs out of steps may have up to 50 meV left. The size correction (after Kumagai and Oba) uses a static permittivity taken as over 200. In our DFT code's perturbation theory with r²SCAN a polar vibration is imaginary, at 91i cm⁻¹, so the crystal has no static permittivity of its own, and that vibration is taken as real and very soft.", "Aligned by the mean electrostatic potential, HSE06's valence-band top lies 0.70 eV below r²SCAN's, and its conduction-band bottom 0.40 eV above r²SCAN's, whose gap is 2.28 eV with the supercell's settings. Unless it is said below, a deep level stays put while those edges move, so its depth changes by that edge's shift.", "The level (+2/+1) is shallow: no deeper state of its electron was found by a search that began in PBEsol, and a hydrogen-like model with a calculated band mass of 0.85 free-electron masses binds it by under 0.01 eV. The level (+1/0) is shallow: no deeper state of its electron was found by a search that began in PBEsol, and a hydrogen-like model with a calculated band mass of 0.85 free-electron masses binds it by under 0.01 eV.", "At a charge of +2, it has 6 O at 2.26 to 2.73 Å and 1 Sr at 2.44 Å, and one Sr atom has moved 1.2 Å away from it.", "From its element at 0 K, whatever else that would form, it costs 0.82 eV less.", "No run was made at a negative charge, since the search stops where PBEsol shows no level of the defect's own for more electrons, so such a state isn't ruled out.", "A separate search, for the crystal's doping limits, found this defect lower, with a formation energy at the valence-band top of −0.64 eV at a charge of +3. So which charges are stable isn't settled, nor is any level or energy that this undercuts.", "These numbers aren't settled, and are only for information. The charges that came out stable are +2, +1 and 0.", "The remaining notes are on the crystal's structure and ground state.", "The crystal's relaxation began in space group Pnma with 20 atoms in the primitive cell, and ended within 0.03 Å of the higher symmetry of space group Imma."], "on_the_method": {"known_error": "This sort of defect wasn't checked systematically, but donors' levels deeper than 0.1 eV were 0.4 eV from measured ones on average, and anion vacancies' 0.6 eV; formation energies were 0.5 eV off for Schottky and Frenkel pairs, nearly all in halides, and a like calculation of neutral oxygen vacancies was 0.8 eV off."}}, "run_times": {"this_property": ["Our DFT code, r²SCAN single point, 2 runs (10 atoms): 5 s (4×4×4 k-mesh) and 11 s (300 k-points) on 4 vCPUs (Intel Xeon).", "Our DFT code, HSE06 single point with band energies (10 atoms, 4×4×4 k-mesh, bands at 4 k-points): 26 s on 16 vCPUs (Intel Xeon).", "Our DFT code, r²SCAN single point with band energies (10 atoms, 6×6×6 k-mesh, bands at 4 k-points): 8 s on 4 vCPUs (Intel Xeon).", "Our DFT code, r²SCAN DFPT Γ-point phonons, permittivity and Born charges with their ground state (10 atoms, 5×5×5 k-mesh, further k-points of its own for the field's response): 18 s on 16 vCPUs (AMD EPYC).", "pydefect, finite-size charge corrections, 7 runs: 2 to 3 s each on 4 vCPUs (AMD EPYC), summing to 16 s.", "Its runs, timed or not, include those on the perfect crystal, and any on an element, but not those behind its hull of competing phases."]}}